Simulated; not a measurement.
{"title": "NF₂• taking H from (*Si)₃CH, on 4H-SiC(000-1), with one H on each top C atom", "sort": "abstraction by a radical", "process": "chemical etching, by neutral molecules or atoms in a vacuum, with no ions, light or solvent", "equation": "(*Si)₃CH + NF₂(g) → (*Si)₃C• + NHF₂(g)", "notation": "A star marks an atom that is bound to the rest of the solid, a dot a dangling bond, and (g) one molecule or atom in the gas.", "surface": "4H-SiC(000-1), with one H on each top C atom.", "molecules": ["NF₂, nitrogen difluoride"], "series": [{"series": "A radical takes an atom from the surface (the surface: 4H-SiC(000-1), with one H on each top C atom; the site: 1; the bond: to H; the atom's end groups: H; the atom's bonds to the solid: 3)", "what_changes": "the etchant", "here": "NF₂"}, {"series": "A radical takes an atom from the surface (the etchant: NF₂; the atom's end groups: H; the atom's bonds to the solid: 3; the kind of bond: an end group's)", "what_changes": "the surface and its site", "here": "4H-SiC(000-1), with one H on each top C atom; site 1; (*Si)₃CH; bond to H"}], "method": {"slab": "The slab was cut from the bulk crystal, with 4 bilayers and an H-capped back. The lowest bilayer and its H are held. For this record DFT relaxed all but the 36 held atoms of the slab's 120 (Si₄₈C₄₈H₂₄), in a periodic cell of 10.65 by 10.65 Å at 120° (0.98 nm²) that is 25 Å high. The cell's sides and the held atoms' places were set beforehand, with our DFT code, another plane-wave PAW code.", "dft": "Plane-wave PAW DFT in VASP 6.6.1, with a cutoff of 500 eV, the Γ point alone, Gaussian smearing of 0.01 eV and a dipole correction. Each gas is one molecule in a box, at the same cutoff. The PAW datasets are VASP's C_GW_new, F_GW_new, H_GW, N_GW_new and Si, whose projectors are applied in real space on slabs. Structures were converged on r²SCAN+rVV10's own forces, to 0.03 eV/Å unless a doubt says otherwise, by our optimiser, in which a learned potential only chooses the next point. Each energy is then a single point from a fresh start, with its total moment held at a whole number. Where a closed shell on a slab had orbitals that polarise easily, or a narrow gap, a start with opposed moments was tried too, and a triplet if that won, if the gap was narrow or, in r²SCAN+rVV10, if one atom had filled and empty levels close together. A molecule with a small gap was tried at other total moments. Other methods began from r²SCAN+rVV10's moments, and on a slab kept an open shell's total. The lowest state is given, and that search can miss a lower one. The values in HSE06-D3(BJ), rev-vdW-DF2 and RPBE are such single points on r²SCAN+rVV10's structures, and not those methods' own minima or saddles. RPBE has no dispersion term, so can put a state that dispersion binds, as it does a large adsorbed molecule, far too high. Short launches in RPBE start each run, seed its spins, and print the charges of r²SCAN+rVV10's orbitals, which they then hold still. Their energies and forces, of which VASP can warn, aren't used. HSE06's exact exchange is on VASP's coarser grid (PRECFOCK = Fast), which by an estimate puts about 1% of such cases off by 0.02 to 0.05 eV, or over 10% of a small value.", "search": "Paths were searched with the potential PET-MAD (PET-MAD-S 1.6, learned from r²SCAN without spin), with D3(BJ) added. From 1 choice of reacting atoms it relaxed 104 poses with the bonds half made, tried to climb from 10 of them to saddles, and drove the bonds from 10 other starts, and found 20 paths, repeats included. 2 of the lowest paths were then tried in DFT. The record gives one that runs downhill from the gas if there is one, and otherwise the lowest, preferring those without side reactions. Each saddle has a negative curvature in DFT, and was followed down on both sides. A lower path, or another reaction altogether, may exist. Any barrier between the gas and the path's start wasn't searched for in DFT. Beside those counts, a second search from 29 new starts, with another learned potential, offered DFT one further path. The path that is given came from it. The lowest product was also sought by a second search, from new starts.", "clusters": "A value “on a cluster” is the slab's in HSE06-D3(BJ), plus the named method's less HSE06-D3(BJ)'s on CH10F2NSi3, which is cut from each structure around the reacting atoms, with H on its 9 cut bonds. A gas is its own cluster. Those runs are PySCF's, all-electron and scalar-relativistic (X2C), with density fitting and no counterpoise correction. The functionals are in x2c-TZVPPall with added diffuse functions, and the VV10 and rVV10 terms are evaluated on densities that were converged without them. CCSD(T) is on restricted Hartree–Fock orbitals in x2c-TZVPPall, with a frozen core, and without the empty natural orbitals that MP2 and HSE06 hardly fill. MP2 adds those orbitals and the step to x2c-QZVPPall with diffuse functions, without extrapolating. Whatever the cluster leaves out, such as most of a molecule's binding by dispersion, stays the hybrid's. As a test of the cut, the change from r²SCAN+rVV10 to HSE06-D3(BJ) in the barrier differs by 0.02 eV between cluster and slab, or 3% of that value. In six steps of deposition, ωB97M-V's values on a cluster lay a mean 0.07 eV (6%) from its values on the whole slab in our DFT code, mostly binding more, and 0.19 eV (25%) for one adsorption.", "zero_point_terms": "They are harmonic, from the vibrations of 8 atoms at and around the reacting bonds, with all the others held. DFT's are from central differences of 0.03 Å, which soften the turning of an X–H, so that a free H₂'s or HF's reads up to about 200i cm⁻¹. "}, "known_errors": ["For five abstractions of H from silanes and germane by H or Br atoms in the gas, whose measured activation energies are 0.03 to 0.22 eV, r²SCAN+rVV10 and HSE06-D3(BJ) gave no barrier, and CCSD(T) on r²SCAN+rVV10's paths was 67% too low, so all missed our mark. These checks, and any counts of repeated searches, are from calculations in our DFT code, another code. The quickest 26 of 28 steps that were searched afresh in both codes had the same sort of outcome, though in one a search found only a part of the path. Their r²SCAN+rVV10 barriers and other energies differed by a mean 0.018 eV (under 2%), and by at most 0.05 eV but for two reaction energies (0.13 and 0.28 eV), whose searches probably found different products. The other 2 weren't compared.", "In a random 44 steps with a whole barrier, a harder search from another seed moved that by a mean 0.04 eV (3%), and lowered no highest saddle by over 0.05 eV, but in two it found only a barrier 0.3 or 0.5 eV (5 or 48%) higher. Of eight with a partial or stray path, it lowered one by 1.05 eV (75% of those barriers' mean). Of 11 with no barrier, it gave a saddle in one. ", "Energies are electronic ones, extrapolated to no smearing, with no zero-point, thermal or entropy terms and no spin–orbit coupling. They hold for this slab and coverage, and the slab's size wasn't varied for this case."], "doubts": ["Semilocal DFT spreads an unpaired electron too widely, which usually lowers a radical's barriers, and can remove them."], "reacting_bonds": {"mechanism_searched": "The radical takes H from C, and leaves with it.", "site_and_mechanism": "directly", "bonds_to_form": ["N121–H109"], "bonds_to_break": ["C85–H109"]}, "outcome": "One saddle was found on the path. The step's largest rise is from the path's start to the products apart. The path's end is barely a minimum, and would hardly last.", "values": [{"quantity": "barrier", "definition": "The energy of the saddle less that of the path's start.", "eV": {"r²SCAN+rVV10": 0.77, "CCSD(T) on a cluster": 1.01, "HSE06-D3(BJ)": 0.89, "rev-vdW-DF2": 0.7, "RPBE": 0.92, "ωB97M-V on a cluster": 1.01}, "agreement": "The slab's 3 methods with dispersion span 0.19 eV, or 25% of r²SCAN+rVV10's value.", "zero_point_term_to_add_eV": {"r²SCAN+rVV10": -0.07}}, {"quantity": "saddle's energy from the gas", "definition": "The energy of the saddle less that of the reactants apart. It's negative where the saddle lies below the gas's level.", "eV": {"r²SCAN+rVV10": 0.64, "CCSD(T) on a cluster": 0.89, "HSE06-D3(BJ)": 0.76, "rev-vdW-DF2": 0.54, "RPBE": 0.96, "ωB97M-V on a cluster": 0.89}, "agreement": "The slab's 3 methods with dispersion agree on the sign, and span 0.22 eV, or 34% of r²SCAN+rVV10's value. RPBE, without dispersion, has the same sign as r²SCAN+rVV10.", "zero_point_term_to_add_eV": {"r²SCAN+rVV10": -0.07}}, {"quantity": "reverse barrier", "definition": "The energy of the saddle less that of the path's end.", "eV": {"r²SCAN+rVV10": 0.01, "CCSD(T) on a cluster": 0.15, "HSE06-D3(BJ)": 0.07, "rev-vdW-DF2": -0.02, "RPBE": 0.03, "ωB97M-V on a cluster": 0.15}, "agreement": "The slab's 3 methods with dispersion lie on both sides of zero, and span 0.09 eV.", "zero_point_term_to_add_eV": {"r²SCAN+rVV10": -0.11}}, {"quantity": "largest rise", "definition": "Each method's own largest rise from one state to a later one, between the reactants and the products, among the states that it calculated. In r²SCAN+rVV10 it's from the path's start to the products apart.", "eV": {"r²SCAN+rVV10": 1.27, "CCSD(T) on a cluster": 1.22, "HSE06-D3(BJ)": 1.27, "rev-vdW-DF2": 1.25, "RPBE": 1.06, "ωB97M-V on a cluster": 1.24}, "agreement": "The slab's 3 methods with dispersion span 0.02 eV, or 2% of r²SCAN+rVV10's value.", "zero_point_term_to_add_eV": {"r²SCAN+rVV10": 0.07}}, {"quantity": "adsorption energy", "definition": "The energy of the path's start less that of the reactants apart. It's negative where the gas binds, before it reacts. Only places near the reacting sites were searched.", "eV": {"r²SCAN+rVV10": -0.14, "CCSD(T) on a cluster": -0.12, "HSE06-D3(BJ)": -0.13, "rev-vdW-DF2": -0.17, "RPBE": 0.04, "ωB97M-V on a cluster": -0.12}, "agreement": "The slab's 3 methods with dispersion agree on the sign, and span 0.04 eV, or 29% of r²SCAN+rVV10's value. RPBE, without dispersion, has the opposite sign to r²SCAN+rVV10.", "zero_point_term_to_add_eV": {"r²SCAN+rVV10": 0.0}}, {"quantity": "reaction energy", "definition": "The energy of the products apart less that of the reactants apart. It's negative where the step releases energy. The surface after was relaxed from this path's end, and may not be in its lowest form.", "eV": {"r²SCAN+rVV10": 1.14, "CCSD(T) on a cluster": 1.1, "HSE06-D3(BJ)": 1.14, "rev-vdW-DF2": 1.08, "RPBE": 1.06, "ωB97M-V on a cluster": 1.12}, "agreement": "The slab's 3 methods with dispersion agree on the sign, and span 0.06 eV, or 5% of r²SCAN+rVV10's value. RPBE, without dispersion, has the same sign as r²SCAN+rVV10.", "zero_point_term_to_add_eV": {"r²SCAN+rVV10": 0.06}}, {"quantity": "reaction energy before anything leaves", "definition": "The energy of the path's end less that of the reactants apart.", "eV": {"r²SCAN+rVV10": 0.63, "CCSD(T) on a cluster": 0.73, "HSE06-D3(BJ)": 0.7, "rev-vdW-DF2": 0.55, "RPBE": 0.93, "ωB97M-V on a cluster": 0.74}, "agreement": "The slab's 3 methods with dispersion agree on the sign, and span 0.15 eV, or 24% of r²SCAN+rVV10's value. RPBE, without dispersion, has the same sign as r²SCAN+rVV10.", "zero_point_term_to_add_eV": {"r²SCAN+rVV10": 0.04}}, {"quantity": "desorption energy of what leaves", "definition": "The energy of the products apart less that of the path's end. It includes the surface's relaxation afterwards, and no barrier to it was searched for.", "eV": {"r²SCAN+rVV10": 0.51, "CCSD(T) on a cluster": 0.37, "HSE06-D3(BJ)": 0.44, "rev-vdW-DF2": 0.53, "RPBE": 0.13, "ωB97M-V on a cluster": 0.37}, "agreement": "The slab's 3 methods with dispersion agree on the sign, and span 0.09 eV, or 18% of r²SCAN+rVV10's value. RPBE, without dispersion, has the same sign as r²SCAN+rVV10.", "zero_point_term_to_add_eV": {"r²SCAN+rVV10": 0.03}}], "rate_constants": {"about": "log₁₀ of rates in s⁻¹ over one saddle at one site, by harmonic transition-state theory. Each takes its method's energies, and r²SCAN+rVV10's quantum vibrations of the atoms that the zero-point terms cover, with those under 50 cm⁻¹ raised to that. The spread is that of the methods with dispersion. It isn't the whole error, since tunnelling, other paths, anharmonic motion and the other atoms' entropy are left out. None is given where a barrier is too low for the theory, or from a molecule that the method binds by under 3kT. They haven't been checked against measurements, and aren't rates of growth or etching.", "tables": [{"of": "From the gas over the saddle. It's for a free site and an ideal gas at 1 Torr, and holds while adsorbed molecules mostly desorb again. None is given where they would mostly fill the site. The products lie above this saddle, so the whole step can be far slower.", "rates": [{"celsius": 25, "log10_per_second": {"r²SCAN+rVV10": -7.8, "CCSD(T) on a cluster": -12.0, "HSE06-D3(BJ)": -9.9, "rev-vdW-DF2": -6.1, "RPBE": -13.2, "ωB97M-V on a cluster": -12.1}, "spread_in_decades": 6.0}, {"celsius": 250, "log10_per_second": {"r²SCAN+rVV10": -3.3, "CCSD(T) on a cluster": -5.7, "HSE06-D3(BJ)": -4.5, "rev-vdW-DF2": -2.4, "RPBE": -6.4, "ωB97M-V on a cluster": -5.8}, "spread_in_decades": 3.4}, {"celsius": 600, "log10_per_second": {"r²SCAN+rVV10": -0.7, "CCSD(T) on a cluster": -2.2, "HSE06-D3(BJ)": -1.5, "rev-vdW-DF2": -0.1, "RPBE": -2.6, "ωB97M-V on a cluster": -2.2}, "spread_in_decades": 2.1}]}, {"of": "From the path's start over the saddle. The molecule can desorb instead, so this doesn't rank gases by how readily they react. The products lie above this saddle, so the whole step can be far slower.", "rates": [{"celsius": 25, "log10_per_second": {"r²SCAN+rVV10": -0.2, "CCSD(T) on a cluster": -4.1, "HSE06-D3(BJ)": -2.1, "rev-vdW-DF2": 1.0, "RPBE": null, "ωB97M-V on a cluster": -4.2}, "spread_in_decades": 5.2}, {"celsius": 250, "log10_per_second": {"r²SCAN+rVV10": 4.8, "CCSD(T) on a cluster": null, "HSE06-D3(BJ)": null, "rev-vdW-DF2": 5.5, "RPBE": null, "ωB97M-V on a cluster": null}}]}, {"of": "Backwards from the path's end over the saddle. The molecule can desorb instead, so this doesn't rank gases by how readily they react.", "rates": [{"celsius": 25, "log10_per_second": {"r²SCAN+rVV10": null, "CCSD(T) on a cluster": 11.7, "HSE06-D3(BJ)": null, "rev-vdW-DF2": null, "RPBE": null, "ωB97M-V on a cluster": 11.8}}, {"celsius": 250, "log10_per_second": {"r²SCAN+rVV10": null, "CCSD(T) on a cluster": 12.1, "HSE06-D3(BJ)": null, "rev-vdW-DF2": null, "RPBE": null, "ωB97M-V on a cluster": null}}]}]}, "notes": ["A separate search over sites and conformers found no product of this equation alone that lies more than 0.05 eV below this path's.", "HSE06-D3(BJ)'s values, and any that build on them, are less sure for the path's start, where r²SCAN+rVV10's gap is under 0.3 eV, since exact exchange on so few k-points can open a false gap."], "states": {"about": "All of these are r²SCAN+rVV10's, unless a key names another method. An atom's number is its place in the cell, and a bonded neighbour is any atom within about 1.3 times the sum of the covalent radii, which at a saddle can be a mere contact. Energies count from the surface before the step, with any arriving gas far away. An imaginary wavenumber is from DFT's curvature along a direction that the optimiser's model gave, so its size is roughly a lower limit. Stiff vibrations are the harmonic ones above 1300 cm⁻¹, of the atoms around the reacting bonds alone. An atom's moment is that within its Voronoi cell. A slab's gap and edges are those of the whole thin slab at its k-points, surface states and underside included, so they aren't the material's own. Where a molecule has no bound empty level, its LUMO is a state of its box. The dipole is the whole cell's, and is positive where its positive end is on top. Bader's charges are from VASP's smooth valence density, in basins that critic2 found, and in tests lay up to 0.23 e from those of our DFT code (about 6% of Si's, and 10% of H's). ", "in_order": [{"state": "the surface before the step", "is": "a minimum", "lengths_Å": {"C85–H109": 1.1}, "stiff_vibrations_per_cm": [2986], "bonded_neighbours_Å": {"C85": "H109 1.10, Si82 1.87, Si73 1.87, Si83 1.87", "H109": "C85 1.10"}, "bader_charges_e": {"C85": -2.1, "H109": 0.0}, "gap_eV": {"r²SCAN+rVV10": 2.93, "HSE06-D3(BJ)": 3.52}, "band_edges_from_the_vacuum_eV": {"r²SCAN+rVV10": {"highest_filled": -4.08, "lowest_empty": -1.15}, "HSE06-D3(BJ)": {"highest_filled": -4.48, "lowest_empty": -0.96}}, "dipole_e_Å": 1.14}, {"state": "the arriving gas", "is": "a molecule of NF₂", "bonded_neighbours_Å": {"N121": "F122 1.36, F123 1.36"}, "bader_charges_e": {"N121": 0.64}, "moments_muB": {"molecule": 1.0, "N121": 0.79}, "homo_lumo_gap_eV": {"r²SCAN+rVV10": 3.42, "HSE06-D3(BJ)": 5.02}}, {"state": "the path's start", "is": "a minimum", "energy_eV": -0.14, "lengths_Å": {"N121–H109": 2.45, "C85–H109": 1.1}, "stiff_vibrations_per_cm": [2995], "bonded_neighbours_Å": {"C85": "H109 1.10, Si73 1.87, Si82 1.87, Si83 1.87", "H109": "C85 1.10", "N121": "F122 1.36, F123 1.36"}, "bader_charges_e": {"C85": -2.09, "H109": 0.01, "N121": 0.63, "sum over the atoms from the gas": -0.02}, "moments_muB": {"cell": 1.0, "N121": 0.77}, "gap_eV": {"r²SCAN+rVV10": 0.08, "HSE06-D3(BJ)": 0.87}, "dipole_e_Å": 1.13}, {"state": "the saddle", "is": "a saddle", "energy_eV": 0.64, "lengths_Å": {"N121–H109": 1.16, "C85–H109": 1.52}, "angles_deg": {"C85–H109–N121": 178}, "imaginary_wavenumber_per_cm": 716, "stiff_vibrations_per_cm": [1331, 1414], "bonded_neighbours_Å": {"C85": "Si83 1.86, Si82 1.86, Si73 1.86", "H109": "N121 1.16", "N121": "H109 1.16, F122 1.40, F123 1.40"}, "bader_charges_e": {"C85": -2.23, "H109": 0.39, "N121": 0.28}, "moments_muB": {"cell": 1.0, "C85": 0.43, "N121": 0.23}, "gap_eV": {"r²SCAN+rVV10": 0.59, "HSE06-D3(BJ)": 1.2}, "dipole_e_Å": 0.76}, {"state": "the path's end", "is": "a minimum", "energy_eV": 0.63, "lengths_Å": {"N121–H109": 1.08, "C85–H109": 1.77}, "stiff_vibrations_per_cm": [1368, 1476, 2343], "bonded_neighbours_Å": {"C85": "Si83 1.85, Si82 1.85, Si73 1.85", "H109": "N121 1.08", "N121": "H109 1.08, F122 1.41, F123 1.41"}, "bader_charges_e": {"C85": -2.23, "H109": 0.46, "N121": 0.21}, "moments_muB": {"cell": 1.0, "C85": 0.54, "N121": 0.11}, "gap_eV": {"r²SCAN+rVV10": 0.72, "HSE06-D3(BJ)": 1.34}, "dipole_e_Å": 0.72}, {"state": "the surface after the step", "is": "a minimum", "bonded_neighbours_Å": {"C85": "Si82 1.84, Si83 1.84, Si73 1.84"}, "bader_charges_e": {"C85": -2.21}, "moments_muB": {"cell": 1.0, "C85": 0.74}, "gap_eV": {"r²SCAN+rVV10": 1.19, "HSE06-D3(BJ)": 1.83}, "band_edges_from_the_vacuum_eV": {"r²SCAN+rVV10": {"highest_filled": -4.19, "lowest_empty": -3.0}, "HSE06-D3(BJ)": {"highest_filled": -4.55, "lowest_empty": -2.72}}, "dipole_e_Å": 1.08}, {"state": "the leaving gas", "is": "a molecule of NHF₂", "lengths_Å": {"N121–H109": 1.03}, "stiff_vibrations_per_cm": [1336, 1450, 3296], "bonded_neighbours_Å": {"H109": "N121 1.03", "N121": "H109 1.03, F122 1.40, F123 1.40"}, "bader_charges_e": {"H109": 0.46, "N121": 0.23}, "homo_lumo_gap_eV": {"r²SCAN+rVV10": 6.85, "HSE06-D3(BJ)": 8.13}}]}, "structures": {"about": "Positions in Å of the reacting groups and the atoms that hold them, with the vacuum along +z. The minima and saddles are r²SCAN+rVV10's. The slab is periodic in its plane, so two bonded atoms may be printed a cell apart.", "the path's start": "Si73 -0.89 4.61 15.04; Si82 -3.55 3.07 15.04; Si83 -3.55 6.15 15.04; C85 -2.66 4.61 15.63; H109 -2.65 4.61 16.73; N121 -3.21 4.67 19.12; F122 -4.02 5.76 19.02; F123 -4.08 3.63 19.03", "the saddle": "Si73 -0.87 4.61 15.03; Si82 -3.56 3.06 15.05; Si83 -3.56 6.16 15.05; C85 -2.66 4.61 15.53; H109 -2.54 4.61 17.04; N121 -2.50 4.61 18.21; F122 -3.33 5.70 18.48; F123 -3.33 3.51 18.48", "the path's end": "Si73 -0.87 4.61 15.04; Si82 -3.56 3.06 15.05; Si83 -3.56 6.17 15.05; C85 -2.66 4.61 15.50; H109 -2.56 4.61 17.26; N121 -2.56 4.61 18.35; F122 -3.42 5.70 18.58; F123 -3.40 3.50 18.58"}, "notes_on_the_results": {"doubts": ["It ends on a hexagonally stacked bilayer, which is one of this polytype's two sorts of terrace."]}, "run_times": ["search for the step's paths with the learned potential PET-MAD and D3(BJ) (123 atoms): 1,092 s on 16 vCPUs (AMD EPYC).", "starts for a second search with the learned potential PET-MAD and D3(BJ) (123 atoms): 202 s on 8 vCPUs (AMD EPYC).", "searches for saddles and their ends with a learned potential, and not DFT (123 atoms): 15 s on one shared H100.", "single points on a second search's paths with the learned potential PET-MAD and D3(BJ) (123 atoms): 58 s on 4 vCPUs (AMD EPYC).", "search for the lowest product with the learned potential PET-MAD and D3(BJ) (123 atoms): 86 s on 16 vCPUs (AMD EPYC).", "first guesses at the step's saddles with the learned potential PET-MAD and D3(BJ) (123 atoms): 175 s on 16 vCPUs (AMD EPYC).", "relaxations with a learned potential, and not DFT (119 atoms): 3 s on one shared H100.", "checks of the proposed structures with the learned potential PET-MAD and D3(BJ) (123 atoms): 42 s on 8 vCPUs (AMD EPYC).", "single points of a molecule or a capped cluster in HSE06-D3(BJ), ωB97M-V, r²SCAN+rVV10, in a triple-zeta basis, in PySCF, 7 runs (3 to 17 atoms): 21 to 278 s each on 8 vCPUs (Intel Xeon).", "CCSD(T) of a molecule or a capped cluster in a triple-zeta basis, with MP2 in a quadruple-zeta one, in PySCF, 3 runs (3 to 14 atoms): 18 to 59 s each on 8 vCPUs (Intel Xeon).", "CCSD(T) of a molecule or a capped cluster in a triple-zeta basis, with MP2 in a quadruple-zeta one, in PySCF, 4 runs (13 to 17 atoms): 158 to 1,895 s each on 16 vCPUs (Intel Xeon)."]}